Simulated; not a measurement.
{"series": "Ions by the loss of Me from SnMeₙ(OMe), in the gas", "what_changes": "the number of Me ligands, n", "about": "These values are gathered from the members' own records, and the series may have further members that aren't given here. A pair of members is compared in the methods that have both. The methods disagree on it if two put it in opposite orders, each by more than any stated margin, and it's otherwise too close to tell if one is within that margin. Signs are counted likewise. A percentage is null where the mean size is within the margin. Agreement between methods doesn't show that they're right.", "quantities": [{"quantity": "the threshold at 0 K of dissociative attachment, with the electron on what is lost, in eV", "methods_and_checks": ["A threshold is the least energy that an electron has to bring for the parts at rest, with no barrier or resonance calculated, and a negative one means that the step gives out energy. Single points in PySCF, in a triple-zeta basis with diffuse functions (quadruple zeta for CCSD(T)), on ωB97X-D3(BJ) structures, with a shared spin–orbit shift and, unless the value is vertical, zero-point energy. A member may never have been made. Each ion has the lowest form that any start reached. Other isomers weren't searched for, and may lie lower. Thresholds of attachment aren't checked against measurements."], "members": [{"member": "e⁻ + SnMe(OMe) → Sn(OMe) + CH3⁻", "ωB97M-V": 2.44, "PBE0-D3(BJ)": 2.49, "r²SCAN-D4": 2.42, "B2GP-PLYP-D3(BJ)": 2.48, "CCSD(T)": 2.44}, {"member": "e⁻ + SnMe2(OMe) → SnMe(OMe) + CH3⁻", "ωB97M-V": 1.2, "PBE0-D3(BJ)": 1.35, "r²SCAN-D4": 1.32, "B2GP-PLYP-D3(BJ)": 1.18, "CCSD(T)": 1.15}, {"member": "e⁻ + SnMe3(OMe) → SnMe2(OMe) + CH3⁻", "ωB97M-V": 2.89, "PBE0-D3(BJ)": 2.9, "r²SCAN-D4": 2.74, "B2GP-PLYP-D3(BJ)": 2.92, "CCSD(T)": 2.92}], "agreement": {"margin": 0.05, "all methods": {"on_each_member's_sign": {"agree": 3, "disagree": 0}, "on_each_pair's_order": {"agree": 3, "disagree": 0}}, "PBE0-D3(BJ) against ωB97M-V": {"on_each_member's_sign": {"agree": 3, "disagree": 0}, "on_each_pair's_order": {"agree": 3, "disagree": 0}, "mean_difference": 0.07, "mean_absolute_difference_as_percent_of_the_mean_size": 3.2, "mean_absolute_difference_in_changes_between_members_as_percent_of_their_mean_size": 8.3}, "r²SCAN-D4 against ωB97M-V": {"on_each_member's_sign": {"agree": 3, "disagree": 0}, "on_each_pair's_order": {"agree": 3, "disagree": 0}, "mean_difference": -0.0167, "mean_absolute_difference_as_percent_of_the_mean_size": 4.4, "mean_absolute_difference_in_changes_between_members_as_percent_of_their_mean_size": 16.0}, "B2GP-PLYP-D3(BJ) against ωB97M-V": {"on_each_member's_sign": {"agree": 3, "disagree": 0}, "on_each_pair's_order": {"agree": 3, "disagree": 0}, "mean_difference": 0.0167, "mean_absolute_difference_as_percent_of_the_mean_size": 1.4, "mean_absolute_difference_in_changes_between_members_as_percent_of_their_mean_size": 3.6}, "CCSD(T) against ωB97M-V": {"on_each_member's_sign": {"agree": 3, "disagree": 0}, "on_each_pair's_order": {"agree": 3, "disagree": 0}, "mean_difference": -0.00667, "mean_absolute_difference_as_percent_of_the_mean_size": 1.2, "mean_absolute_difference_in_changes_between_members_as_percent_of_their_mean_size": 4.7}}}, {"quantity": "the threshold at 0 K of dissociative ionisation, in eV", "methods_and_checks": ["A threshold is the least energy that an electron has to bring for the parts at rest, with no barrier or resonance calculated, and a negative one means that the step gives out energy. Single points in PySCF, in a triple-zeta basis with diffuse functions (quadruple zeta for CCSD(T)), on ωB97X-D3(BJ) structures, with a shared spin–orbit shift and, unless the value is vertical, zero-point energy. A member may never have been made. Each ion has the lowest form that any start reached. Other isomers weren't searched for, and may lie lower. The check that follows covers only the members that are marked as within it. On 16 measured thresholds of dissociative ionisation (of halomethanes, three hydrides and three carbonyls), ωB97M-V is off by a mean of 0.25 eV (2.1%), which passes the limit of 3% that was set beforehand, as do its trends."], "members": [{"member": "e⁻ + SnMe(OMe) → Sn(OMe)⁺ + CH3 + 2 e⁻", "ωB97M-V": 8.9, "PBE0-D3(BJ)": 8.87, "r²SCAN-D4": 8.77, "B2GP-PLYP-D3(BJ)": 8.77, "CCSD(T)": 8.91}, {"member": "e⁻ + SnMe2(OMe) → SnMe(OMe)⁺ + CH3 + 2 e⁻", "ωB97M-V": 9.34, "PBE0-D3(BJ)": 9.23, "r²SCAN-D4": 9.07, "B2GP-PLYP-D3(BJ)": 9.17, "CCSD(T)": 9.35}, {"member": "e⁻ + SnMe3(OMe) → SnMe2(OMe)⁺ + CH3 + 2 e⁻", "ωB97M-V": 9.46, "PBE0-D3(BJ)": 9.34, "r²SCAN-D4": 9.2, "B2GP-PLYP-D3(BJ)": 9.34, "CCSD(T)": 9.49}], "agreement": {"margin": 0.05, "all methods": {"on_each_member's_sign": {"agree": 3, "disagree": 0}, "on_each_pair's_order": {"agree": 3, "disagree": 0}}, "PBE0-D3(BJ) against ωB97M-V": {"on_each_member's_sign": {"agree": 3, "disagree": 0}, "on_each_pair's_order": {"agree": 3, "disagree": 0}, "mean_difference": -0.0867, "mean_absolute_difference_as_percent_of_the_mean_size": 0.9, "mean_absolute_difference_in_changes_between_members_as_percent_of_their_mean_size": 16.1}, "r²SCAN-D4 against ωB97M-V": {"on_each_member's_sign": {"agree": 3, "disagree": 0}, "on_each_pair's_order": {"agree": 3, "disagree": 0}, "mean_difference": -0.22, "mean_absolute_difference_as_percent_of_the_mean_size": 2.4, "mean_absolute_difference_in_changes_between_members_as_percent_of_their_mean_size": 25.0}, "B2GP-PLYP-D3(BJ) against ωB97M-V": {"on_each_member's_sign": {"agree": 3, "disagree": 0}, "on_each_pair's_order": {"agree": 3, "disagree": 0}, "mean_difference": -0.14, "mean_absolute_difference_as_percent_of_the_mean_size": 1.5, "mean_absolute_difference_in_changes_between_members_as_percent_of_their_mean_size": 8.9}, "CCSD(T) against ωB97M-V": {"on_each_member's_sign": {"agree": 3, "disagree": 0}, "on_each_pair's_order": {"agree": 3, "disagree": 0}, "mean_difference": 0.0167, "mean_absolute_difference_as_percent_of_the_mean_size": 0.2, "mean_absolute_difference_in_changes_between_members_as_percent_of_their_mean_size": 3.6}}}, {"quantity": "the threshold at 0 K of dissociative attachment, with the electron on what remains, in eV", "methods_and_checks": ["A threshold is the least energy that an electron has to bring for the parts at rest, with no barrier or resonance calculated, and a negative one means that the step gives out energy. Single points in PySCF, in a triple-zeta basis with diffuse functions (quadruple zeta for CCSD(T)), on ωB97X-D3(BJ) structures, with a shared spin–orbit shift and, unless the value is vertical, zero-point energy. A member may never have been made. Each ion has the lowest form that any start reached. Other isomers weren't searched for, and may lie lower. Thresholds of attachment aren't checked against measurements."], "members": [{"member": "e⁻ + SnMe(OMe) → Sn(OMe)⁻ + CH3", "ωB97M-V": 1.6, "PBE0-D3(BJ)": 1.42, "r²SCAN-D4": 1.23, "B2GP-PLYP-D3(BJ)": 1.56, "CCSD(T)": 1.53}, {"member": "e⁻ + SnMe2(OMe) → SnMe(OMe)⁻ + CH3", "ωB97M-V": 0.59, "PBE0-D3(BJ)": 0.56, "r²SCAN-D4": 0.41, "B2GP-PLYP-D3(BJ)": 0.52, "CCSD(T)": 0.53}, {"member": "e⁻ + SnMe3(OMe) → SnMe2(OMe)⁻ + CH3", "ωB97M-V": 1.0, "PBE0-D3(BJ)": 0.99, "r²SCAN-D4": 0.77, "B2GP-PLYP-D3(BJ)": 0.94, "CCSD(T)": 0.97}], "agreement": {"margin": 0.05, "all methods": {"on_each_member's_sign": {"agree": 3, "disagree": 0}, "on_each_pair's_order": {"agree": 3, "disagree": 0}}, "PBE0-D3(BJ) against ωB97M-V": {"on_each_member's_sign": {"agree": 3, "disagree": 0}, "on_each_pair's_order": {"agree": 3, "disagree": 0}, "mean_difference": -0.0733, "mean_absolute_difference_as_percent_of_the_mean_size": 6.9, "mean_absolute_difference_in_changes_between_members_as_percent_of_their_mean_size": 16.8}, "r²SCAN-D4 against ωB97M-V": {"on_each_member's_sign": {"agree": 3, "disagree": 0}, "on_each_pair's_order": {"agree": 3, "disagree": 0}, "mean_difference": -0.26, "mean_absolute_difference_as_percent_of_the_mean_size": 24.5, "mean_absolute_difference_in_changes_between_members_as_percent_of_their_mean_size": 18.8}, "B2GP-PLYP-D3(BJ) against ωB97M-V": {"on_each_member's_sign": {"agree": 3, "disagree": 0}, "on_each_pair's_order": {"agree": 3, "disagree": 0}, "mean_difference": -0.0567, "mean_absolute_difference_as_percent_of_the_mean_size": 5.3, "mean_absolute_difference_in_changes_between_members_as_percent_of_their_mean_size": 3.0}, "CCSD(T) against ωB97M-V": {"on_each_member's_sign": {"agree": 3, "disagree": 0}, "on_each_pair's_order": {"agree": 3, "disagree": 0}, "mean_difference": -0.0533, "mean_absolute_difference_as_percent_of_the_mean_size": 5.0, "mean_absolute_difference_in_changes_between_members_as_percent_of_their_mean_size": 4.0}}}]}